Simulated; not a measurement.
{"formula": "Sc2Mg2Ag", "space_group": "I4/mmm", "property": "surface energy and work function", "of": {"face": "(1 0 3)", "terminations": ["Ag, with Sc at 0.70 Å beneath it as cut", "Sc, with Mg at 0.49 Å beneath it as cut"]}, "method": {"name": "r²SCAN on a slab", "program": "dft", "known_error": "In our r²SCAN tests, work functions were 0.2 eV too low on average and up to 0.7 (37 faces of 16 crystals), and five elements' mean surface energies within 21% of measurement; compounds' are untested."}, "notes": ["The surface stress is rough: in our test on one face of a metal, it went from 0.8 to 1.9 N/m with the mesh and the thickness.", "The slab's two sides differ, so its energy and stress are their means, and any pair of numbers is in the order of the terminations.", "The slab is bare and stoichiometric. A learned potential (PET-OMat) chose its cut and starting positions, from which r²SCAN relaxed it, with its middle held. A reconstruction may have been missed, and no other thickness was tried."], "structure": {"cell": {"a": 3.417, "c": 18.806}, "sites": [["Sc", "4e", 0, 0, 0.4113], ["Mg", "4e", 0, 0, 0.2007], ["Ag", "2a", 0, 0, 0]], "relaxed_in": "r²SCAN", "starting_structure": "a calculated one from the Alexandria database", "slab": {"atoms": 25, "thickness_A": 15.0, "surface_cell": {"a": 3.42, "b": 10.84, "gamma": 99.1}}}, "values": {"mean_surface_energy_J_per_m2": 1.19, "work_function_eV": [3.86, 3.6], "mean_tensile_surface_stress_averaged_over_directions_N_per_m": 0.7, "outer_atoms_move_out_from_slab_middle_A": [{"Ag": -0.22}, {"Sc": -0.14}]}, "ground_state": {"method": "r²SCAN", "program": "dft", "energy_above_hull_meV_per_atom": 17, "magnetic_order": "none"}, "notes_on_the_results": {"notes": ["The cut breaks 10.9 Mg–Mg (3.04 to 3.42 Å), 10.9 Sc–Ag (2.94 Å), 10.9 Sc–Mg (3.21 Å), 5.5 Sc–Sc (3.42 Å) and 2.7 Ag–Ag (3.42 Å) bonds per nm², for the two new faces together.", "Another cut of this face gives 1.18 J/m²."]}, "run_times": {"this_property": ["The learned potential PET-OMat, first guess at the structure, which DFT may not use (5 atoms): 10 s on 4 vCPUs (Intel Xeon).", "The learned potential PET-OMat, screening and relaxations of candidate slabs, 3 runs (at most 112 atoms): from 30 s (1 face) to 2.4 min (14 faces) on 16 vCPUs, summing to 3.5 min.", "r²SCAN relaxation in a fixed cell (10 atoms, 121 k-points, cell with vacuum, 3 steps): 15 s on 4 vCPUs (Intel Xeon 6975P-C).", "r²SCAN relaxation in a fixed cell, 5 runs (cell with vacuum): from 49 s (25 atoms, 44 k-points, 4 steps) to 2.9 min (25 atoms, 44 k-points, 5 steps) on 16 vCPUs, summing to 9.0 min.", "r²SCAN single point, 4 runs: from 27 s (10 atoms, 256 k-points, cell with vacuum) to 97 s (5 atoms, 1,760 k-points) on 4 vCPUs (Intel Xeon), summing to 4.4 min.", "r²SCAN single point, 7 runs: from 29 s (10 atoms, 1,056 k-points) to 2.2 min (25 atoms, 96 k-points, cell with vacuum) on 16 vCPUs, summing to 9.4 min.", "Together these used 6.2 vCPU-hours.", "These runs were for 6 cuts of its faces together."]}}